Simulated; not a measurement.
{"formula": "SrNiSi3", "space_group": "I4mm", "property": "surface energy and work function", "of": {"face": "(1 0 0)", "termination": "SrNiSi3, with SrNiSi3 at 2.09 Å beneath it as cut"}, "method": {"name": "r²SCAN on a slab", "program": "dft", "known_error": "In our r²SCAN tests, work functions were 0.2 eV too low on average and up to 0.7 (37 faces of 16 crystals), and five elements' mean surface energies within 21% of measurement; compounds' are untested."}, "notes": ["The slab has no spin, so any moment that Ni would take up at the face is left out.", "The surface stress is rough: in our test on one face of a metal, it went from 0.8 to 1.9 N/m with the mesh and the thickness.", "The cut breaks 19.6 Sr–Si (3.10 to 3.22 Å), 9.8 Sr–Ni (3.28 Å), 4.9 Ni–Si (2.33 Å) and 4.9 Si–Si (2.56 Å) bonds per nm², for the two new faces together.", "The slab is bare and stoichiometric. A learned potential (PET-OMat) chose its cut and starting positions, from which r²SCAN relaxed it. A reconstruction may have been missed, and no other thickness was tried."], "values": {"surface_energy_J_per_m2": 0.94, "work_function_eV": 3.68, "tensile_surface_stress_averaged_over_directions_N_per_m": 1.4, "outer_atoms_move_out_from_slab_middle_A": {"Sr": 0.12, "Si": {"least": -0.19, "greatest": -0.03}, "Ni": -0.21}}, "structure": {"cell": {"a": 4.175, "c": 9.765}, "sites": [["Sr", "2a", 0, 0, 0], ["Ni", "2a", 0, 0, 0.3543], ["Si", "2a", 0, 0, 0.5969], ["Si", "4b", 0, 0.5, 0.2492]], "relaxed_in": "r²SCAN", "starting_structure": "a calculated one from the Materials Project", "slab": {"atoms": 30, "thickness_A": 12.5, "surface_cell": {"a": 4.18, "b": 9.77, "gamma": 90.0}}}, "ground_state": {"method": "r²SCAN", "program": "dft", "energy_above_hull_meV_per_atom": 15, "magnetic_order": "none"}, "run_times": {"this_property": ["The learned potential PET-OMat, first guess at the structure, which DFT may not use (5 atoms): 7 s on 4 vCPUs (Intel Xeon).", "The learned potential PET-OMat, screening and relaxations of candidate slabs, 3 runs (at most 112 atoms): from 25 s (1 face) to 2.9 min (12 faces) on 16 vCPUs, summing to 3.9 min.", "r²SCAN relaxation in a fixed cell, 5 runs (cell with vacuum): from 12 s (15 atoms, 81 k-points, 5 steps) to 93 s (40 atoms, 35 k-points, 5 steps) on 16 vCPUs (AMD EPYC), summing to 3.9 min.", "r²SCAN single point, 7 runs: from 35 s (10 atoms, 1,400 k-points) to 1.9 min (40 atoms, 70 k-points, cell with vacuum) on 16 vCPUs (AMD EPYC), summing to 6.3 min.", "r²SCAN single point, 3 runs: from 18 s (15 atoms, 169 k-points, cell with vacuum) to 32 s (5 atoms, 2,873 k-points) on 4 vCPUs (AMD EPYC), summing to 79 s.", "Together these used 3.8 vCPU-hours.", "These runs were for 5 cuts of its faces together."]}}